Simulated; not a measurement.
{"formula": "YTi3Bi4", "space_group": "Fmmm", "property": "electric field gradients and quadrupole couplings", "method": {"name": "r²SCAN", "program": "dft", "known_error": "In our tests on 74 crystals, 83 quadrupole couplings of various elements lay typically 10% from the measured ones, and within 25% four times in five, though small ones can be far off."}, "notes": ["The gradients are for atoms at rest. Vzz is the tensor's principal value of largest size. A coupling is the size of eQVzz/h, for the isotope's tabulated quadrupole moment Q (Stone, IAEA, INDC(NDS)-0833, 2021, and for Bi arXiv:2503.19488). A site's number counts its element's sites in the structure's order. The gradients are calculated with harder PAW data than usual, which can change the gradients at elements other than Bi by about a tenth.", "Spin–orbit coupling is left out, which can move the gradients at and beside Bi. In our tests it moved some heavy elements' by next to nothing, and Bi's in Bi₂Se₃ by over half."], "caution": "Some of these results are doubtful; see the notes after them.", "values": {"sites": {"Y": {"Vzz_1e21_V_per_m2": 3.29, "asymmetry": 0.35}, "Ti1": {"Vzz_1e21_V_per_m2": -4.74, "asymmetry": 0.15, "isotope": "49Ti", "quadrupole_coupling_size_MHz": 28.3, "highest_NQR_line_MHz": 6.06}, "Ti2": {"Vzz_1e21_V_per_m2": -4.91, "asymmetry": 0.44, "isotope": "49Ti", "quadrupole_coupling_size_MHz": 29.3, "highest_NQR_line_MHz": 6.16}, "Bi1": {"Vzz_1e21_V_per_m2": -41.9, "asymmetry": 0.31, "Vzz_axis": "along c", "isotope": "209Bi", "quadrupole_coupling_size_MHz": 428, "highest_NQR_line_MHz": 70.7}, "Bi2": {"Vzz_1e21_V_per_m2": -10.3, "asymmetry": 0.74, "Vzz_axis": "along a (towards a neighbouring Ti)", "isotope": "209Bi", "quadrupole_coupling_size_MHz": 106, "highest_NQR_line_MHz": 16.8}, "Bi3": {"Vzz_1e21_V_per_m2": -36.9, "asymmetry": 0.79, "Vzz_axis": "at 33° to its shortest bond (to Ti)", "isotope": "209Bi", "quadrupole_coupling_size_MHz": 377, "highest_NQR_line_MHz": 59.5}}}, "structure": {"cell": {"a": 5.872, "b": 10.343, "c": 24.874}, "sites": [["Y", "8i", 0, 0, 0.1955], ["Ti", "8i", 0, 0, 0.4073], ["Ti", "16j", 0.25, 0.25, 0.0961], ["Bi", "8h", 0, 0.3304, 0], ["Bi", "8i", 0, 0, 0.0696], ["Bi", "16m", 0, 0.1583, 0.3106]], "relaxed_in": "r²SCAN", "starting_structure": "a guess, made by putting other elements into another crystal's structure, and relaxing or resizing it with learned potentials"}, "ground_state": {"method": "r²SCAN", "program": "dft", "energy_above_hull_meV_per_atom": 0, "magnetic_order": "none"}, "notes_on_the_results": {"notes": ["By Löwdin's projections, Bi1's p orbital along the axis of Vzz holds 1.32 electrons, and the two across it 1.14 each on average; Bi2's p orbital along the axis of Vzz holds 1.26 electrons, and the two across it 1.22 each on average; Bi3's p orbital along the axis of Vzz holds 1.30 electrons, and the two across it 1.16 each on average. These counts move charge from anions to cations, so they compare only between sites with like neighbours, and to about 0.03 electron. In our tests an imbalance of under 0.2 electron followed the gradient poorly.", "At Y, Ti1 and Ti2, a coarser mesh of k-points may change the gradient by up to a quarter, or by 0.04 × 10²¹ V/m² where it is small."]}, "run_times": {"this_property": ["r²SCAN single point with electric field gradients, 2 runs (16 atoms, 800 eV cutoff): 23 s (240 k-points) and 1.7 min (540 k-points) on 16 vCPUs (AMD EPYC).", "r²SCAN single point (16 atoms, 240 k-points): 23 s on 16 vCPUs (AMD EPYC).", "Together these used 39 vCPU-minutes."]}}